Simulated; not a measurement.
{"formula": "KHg(HF2)F4", "space_group": "P-1", "property": "spin–orbit splittings at the band edges", "method": {"name": "r²SCAN with spin–orbit coupling", "program": "dft", "known_error": "In our tests on 11 semiconductors with no atom heavier than tellurium, r²SCAN's split-off energies were typically 5% under the measured ones (in Carrier and Wei, arXiv:cond-mat/0403409), while its gaps are usually too narrow, and its spin splittings have had only one test against measurement (Sakano et al., arXiv:1205.3005)."}, "notes": ["The bands, and so the gap, were made self-consistent with spin–orbit coupling, with no atom moved.", "The crystal has an inversion, which with time reversal keeps every level twofold, so no band's spins are split.", "Coordinates of k are in the reciprocal axes of the conventional cell.", "The remaining notes are on the crystal's structure and ground state.", "The gap of a halide in r²SCAN is typically 25 to 35% too narrow, by our tests."], "values": {"r²SCAN_gap_without_the_coupling_eV": 1.29, "r²SCAN_gap_with_the_coupling_eV": 1.34, "valence_top_at": "zone-boundary point k = (0, 0.5, 0)", "conduction_bottom_at": "near k = (0.46, −0.46, 0.12)", "valence_spin_splitting_meV": 0, "valence_spin_splitting_coefficient_α_eV_Å": 0, "conduction_spin_splitting_meV": 0, "conduction_spin_splitting_coefficient_α_eV_Å": 0}, "structure": {"cell": {"a": 4.546, "b": 5.134, "c": 5.76, "alpha": 93.29, "beta": 104.58, "gamma": 95.12}, "sites": [["K", "1a", 0, 0, 0], ["Hg", "1h", 0.5, 0.5, 0.5], ["H", "1e", 0.5, 0.5, 0], ["F", "2i", 0.1315, 0.5981, 0.2929], ["F", "2i", 0.2819, 0.164, 0.5087], ["F", "2i", 0.4686, 0.6884, 0.9057]], "relaxed_in": "r²SCAN", "starting_structure": "a calculated one from the Alexandria database"}, "ground_state": {"method": "r²SCAN", "program": "dft", "energy_above_hull_meV_per_atom": 0, "magnetic_order": "none"}, "notes_on_the_results": {"notes": ["Without the coupling, neither edge is a threefold level that lies clear of the other bands, so no split-off energy is given.", "The remaining notes are on the crystal's structure and ground state.", "The crystal's relaxation began in space group P1 with 9 atoms in the primitive cell, and ended within 0.03 Å of the higher symmetry of space group P-1."]}, "run_times": {"this_property": ["r²SCAN+SOC single point with band energies (9 atoms, 75 k-points, with a search for the band edges over many further k-points): 12 s on 16 vCPUs (Intel Xeon)."]}}